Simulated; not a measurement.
{"formula": "Na2TlCrBr6", "space_group": "R3", "property": "Bader charges", "method": {"name": "r²SCAN+U+rVV10 (U = 1 eV on Cr), with Bader's analysis of the density", "program": "our DFT code", "known_error": "In our tests on over 100 crystals, our DFT code's and VASP's mean charges of an element differed by 0.01 e in the median, and by about 0.3 e at most, in perchlorates, where our DFT code's match a calculation with all the electrons."}, "notes": ["A Bader charge is not an oxidation state: in a salt it's usually smaller, and in an alloy it also counts how the atoms share the space.", "Our own script averages the atoms' charges, and gives any maximum of the density on a bond between two like atoms of a non-metal or metalloid to those atoms.", "The values leave out spin–orbit coupling.", "The remaining notes are on the crystal's structure and ground state.", "In our tests on five chlorides and bromides, the gap in r²SCAN with a U was up to 1.5 eV too narrow.", "r²SCAN+U+rVV10 can choose the wrong magnetic order, or give one to a crystal that really has none."], "caution": "The crystal's structure or ground state is in some doubt; see the notes after the results.", "structure": {"cell": {"a": 7.2, "c": 19.744}, "sites": [["Na", "3a", 0, 0, 0], ["Na", "3a", 0, 0, 0.4779], ["Tl", "3a", 0, 0, 0.1853], ["Cr", "3a", 0, 0, 0.6685], ["Br", "9b", -0.0025, 0.2896, 0.7411], ["Br", "9b", 0.0325, 0.7368, 0.5912]], "relaxed_in": "r²SCAN+U+rVV10 (U = 1 eV on Cr)", "starting_structure": "a calculated one from the Alexandria database"}, "values": {"mean_charges_e": {"Na": 0.87, "Tl": 0.69, "Cr": 1.51, "Br": -0.66}, "mean_basin_volumes_Å3": {"Na": 9.6, "Tl": 32.0, "Cr": 10.3, "Br": 38.5}}, "ground_state": {"method": "r²SCAN+U+rVV10", "program": "our DFT code", "energy_above_hull_meV_per_atom": 63, "magnetic_order": "ferromagnetic", "kind_of_order_is_decided_in_this_method": false}, "notes_on_the_results": {"notes": ["The remaining notes are on the crystal's structure and ground state.", "The magnetic order is undecided, since the lowest states are too close to rank with confidence. The spins lie 7.2 Å or more apart and hardly couple, so they would be paramagnetic at all but the lowest temperatures.", "The gap depends on the order: in r²SCAN+U+rVV10 and on the same k-points, another state, with opposed spins and no net moment, has a gap that is 0.14 eV wider."]}, "run_times": {"this_property": ["Our DFT code, r²SCAN+U+rVV10 single point with Bader charges (10 atoms, 200 k-points, spin-polarised): 32 s on 16 vCPUs (Intel Xeon)."]}}